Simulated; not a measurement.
{"series": "On the (110) face of a rutile difluoride, a metal atom takes 1 hfac in exchange for the surface's halide", "what_changes": "the compound", "about": "These values are gathered from the members' own records, and the series may have further members that aren't given here. A pair of members is compared in the methods that have both. The methods disagree on it if two put it in opposite orders, each by more than any stated margin, and it's otherwise too close to tell if one is within that margin. Signs are counted likewise. A percentage is null where the mean size is within the margin. Agreement between methods doesn't show that they're right.", "quantities": [{"quantity": "the energy to take up the last ligand from its acid, in eV", "methods_and_checks": ["A model of a step in thermal atomic layer etching. Materials and reagents are varied systematically, so this pair needn't be a known or workable etch. Each value is the energy of its equation's right side less the left, so a large positive one is a very unfavourable step. What isn't in square brackets is a gas. Each gas is the one written molecule, though some would condense or form dimers, as those of Al and Ga do strongly. Plane-wave PAW DFT, with no zero-point terms. Learned potentials proposed the structures, r²SCAN+rVV10 converged them, and any other method is a single point on those. RPBE has no dispersion term, so can put a state that dispersion binds, as it does a large adsorbed molecule, far too high. This sort missed our check against the temperatures at which chlorosilanes and TiCl₄ begin to etch fluoride powders, which tests only an order. Over 17 cases, the energy of an atom's whole removal from one flat face in r²SCAN+rVV10 put 28 of 38 like pairs (74%) in the measured order, where the mark was 75% and chance gives 50%. Those cases rest on seven slabs, and no other ligand or sort of surface was tested. With two or more ligands on the atom, one search alone can miss a far lower form. "], "members": [{"member": "CoF₂", "note": "[surface] + Hhfac → [Co with 1 hfac] + HF. hfac is hexafluoroacetylacetonate. HSE06-D3(BJ), RPBE and rev-vdW-DF2 are less sure here.", "r²SCAN+rVV10": -0.91, "HSE06-D3(BJ)": -0.51, "rev-vdW-DF2": -0.66, "RPBE": 0.64}, {"member": "MgF₂", "note": "[surface] + Hhfac → [Mg with 1 hfac] + HF. hfac is hexafluoroacetylacetonate.", "r²SCAN+rVV10": -0.69, "HSE06-D3(BJ)": -0.56, "rev-vdW-DF2": -0.41, "RPBE": 0.62, "ωB97M-V": -0.7}, {"member": "NiF₂", "note": "[surface] + Hhfac → [Ni with 1 hfac] + HF. hfac is hexafluoroacetylacetonate.", "r²SCAN+rVV10": -1.0, "HSE06-D3(BJ)": -0.59, "rev-vdW-DF2": -0.64, "RPBE": 0.7, "ωB97M-V": -0.91}, {"member": "ZnF₂", "note": "[surface] + Hhfac → [Zn with 1 hfac] + HF. hfac is hexafluoroacetylacetonate.", "r²SCAN+rVV10": -0.64, "HSE06-D3(BJ)": -0.39, "rev-vdW-DF2": -0.26, "RPBE": 0.85, "ωB97M-V": -0.58}], "agreement": {"margin": 0.03, "all methods but RPBE": {"on_each_member's_sign": {"agree": 4, "disagree": 0}, "on_each_pair's_order": {"agree": 3, "disagree": 1, "too_close_to_tell": 2}}, "all methods": {"on_each_member's_sign": {"agree": 0, "disagree": 4}, "on_each_pair's_order": {"agree": 3, "disagree": 3}}, "HSE06-D3(BJ) against r²SCAN+rVV10": {"on_each_member's_sign": {"agree": 4, "disagree": 0}, "on_each_pair's_order": {"agree": 4, "disagree": 1, "too_close_to_tell": 1}, "mean_difference": 0.297, "mean_absolute_difference_as_percent_of_the_mean_size": 36.7, "mean_absolute_difference_in_changes_between_members_as_percent_of_their_mean_size": 76.2}, "rev-vdW-DF2 against r²SCAN+rVV10": {"on_each_member's_sign": {"agree": 4, "disagree": 0}, "on_each_pair's_order": {"agree": 5, "disagree": 0, "too_close_to_tell": 1}, "mean_difference": 0.318, "mean_absolute_difference_as_percent_of_the_mean_size": 39.2, "mean_absolute_difference_in_changes_between_members_as_percent_of_their_mean_size": 36.2}, "ωB97M-V against r²SCAN+rVV10": {"on_each_member's_sign": {"agree": 3, "disagree": 0}, "on_each_pair's_order": {"agree": 3, "disagree": 0}, "mean_difference": 0.0467, "mean_absolute_difference_as_percent_of_the_mean_size": 6.9, "mean_absolute_difference_in_changes_between_members_as_percent_of_their_mean_size": 27.8}, "RPBE against r²SCAN+rVV10": {"on_each_member's_sign": {"agree": 0, "disagree": 4}, "on_each_pair's_order": {"agree": 3, "disagree": 2, "too_close_to_tell": 1}, "mean_difference": 1.51, "mean_absolute_difference_as_percent_of_the_mean_size": 186.7, "mean_absolute_difference_in_changes_between_members_as_percent_of_their_mean_size": 94.6}}}, {"quantity": "the energy for the atom to leave with its ligands, in eV", "methods_and_checks": ["A model of a step in thermal atomic layer etching. Materials and reagents are varied systematically, so this pair needn't be a known or workable etch. Each value is the energy of its equation's right side less the left, so a large positive one is a very unfavourable step. What isn't in square brackets is a gas. Each gas is the one written molecule, though some would condense or form dimers, as those of Al and Ga do strongly. Plane-wave PAW DFT, with no zero-point terms. Learned potentials proposed the structures, r²SCAN+rVV10 converged them, and any other method is a single point on those. RPBE has no dispersion term, so can put a state that dispersion binds, as it does a large adsorbed molecule, far too high. This sort missed our check against the temperatures at which chlorosilanes and TiCl₄ begin to etch fluoride powders, which tests only an order. Over 17 cases, the energy of an atom's whole removal from one flat face in r²SCAN+rVV10 put 28 of 38 like pairs (74%) in the measured order, where the mark was 75% and chance gives 50%. Those cases rest on seven slabs, and no other ligand or sort of surface was tested. With two or more ligands on the atom, one search alone can miss a far lower form. "], "members": [{"member": "CoF₂", "note": "[Co with 1 hfac] → [vacancy] + CoF(hfac). In r²SCAN+rVV10 the vacancy can heal by 0.5 eV. HSE06-D3(BJ), RPBE and rev-vdW-DF2 are less sure here.", "r²SCAN+rVV10": 4.53, "HSE06-D3(BJ)": 3.94, "rev-vdW-DF2": 3.13, "RPBE": 0.69}, {"member": "MgF₂", "note": "[Mg with 1 hfac] → [vacancy] + MgF(hfac). In r²SCAN+rVV10 the vacancy can heal by 1.0 eV.", "r²SCAN+rVV10": 5.98, "HSE06-D3(BJ)": 5.59, "rev-vdW-DF2": 5.05, "RPBE": 3.02, "ωB97M-V": 5.74}, {"member": "NiF₂", "note": "[Ni with 1 hfac] → [vacancy] + NiF(hfac). In r²SCAN+rVV10 the vacancy can heal by 0.9 eV. HSE06-D3(BJ) is less sure here.", "r²SCAN+rVV10": 5.7, "HSE06-D3(BJ)": 4.85, "rev-vdW-DF2": 3.98, "RPBE": 1.44, "ωB97M-V": 5.62}, {"member": "ZnF₂", "note": "[Zn with 1 hfac] → [vacancy] + ZnF(hfac). In r²SCAN+rVV10 the vacancy can heal by 0.7 eV.", "r²SCAN+rVV10": 4.15, "HSE06-D3(BJ)": 3.45, "rev-vdW-DF2": 3.0, "RPBE": 0.73, "ωB97M-V": 3.9}], "agreement": {"margin": 0.03, "all methods but RPBE": {"on_each_member's_sign": {"agree": 4, "disagree": 0}, "on_each_pair's_order": {"agree": 6, "disagree": 0}}, "all methods": {"on_each_member's_sign": {"agree": 4, "disagree": 0}, "on_each_pair's_order": {"agree": 5, "disagree": 1}}, "HSE06-D3(BJ) against r²SCAN+rVV10": {"on_each_member's_sign": {"agree": 4, "disagree": 0}, "on_each_pair's_order": {"agree": 6, "disagree": 0}, "mean_difference": -0.633, "mean_absolute_difference_as_percent_of_the_mean_size": 12.4, "mean_absolute_difference_in_changes_between_members_as_percent_of_their_mean_size": 22.4}, "rev-vdW-DF2 against r²SCAN+rVV10": {"on_each_member's_sign": {"agree": 4, "disagree": 0}, "on_each_pair's_order": {"agree": 6, "disagree": 0}, "mean_difference": -1.3, "mean_absolute_difference_as_percent_of_the_mean_size": 25.5, "mean_absolute_difference_in_changes_between_members_as_percent_of_their_mean_size": 39.3}, "ωB97M-V against r²SCAN+rVV10": {"on_each_member's_sign": {"agree": 3, "disagree": 0}, "on_each_pair's_order": {"agree": 3, "disagree": 0}, "mean_difference": -0.19, "mean_absolute_difference_as_percent_of_the_mean_size": 3.6, "mean_absolute_difference_in_changes_between_members_as_percent_of_their_mean_size": 9.3}, "RPBE against r²SCAN+rVV10": {"on_each_member's_sign": {"agree": 4, "disagree": 0}, "on_each_pair's_order": {"agree": 5, "disagree": 1}, "mean_difference": -3.62, "mean_absolute_difference_as_percent_of_the_mean_size": 71.1, "mean_absolute_difference_in_changes_between_members_as_percent_of_their_mean_size": 64.9}}}, {"quantity": "the energy of the whole removal from this site, in eV", "methods_and_checks": ["A model of a step in thermal atomic layer etching. Materials and reagents are varied systematically, so this pair needn't be a known or workable etch. Each value is the energy of its equation's right side less the left, so a large positive one is a very unfavourable step. What isn't in square brackets is a gas. Each gas is the one written molecule, though some would condense or form dimers, as those of Al and Ga do strongly. Plane-wave PAW DFT, with no zero-point terms. Learned potentials proposed the structures, r²SCAN+rVV10 converged them, and any other method is a single point on those. RPBE has no dispersion term, so can put a state that dispersion binds, as it does a large adsorbed molecule, far too high. This sort missed our check against the temperatures at which chlorosilanes and TiCl₄ begin to etch fluoride powders, which tests only an order. Over 17 cases, the energy of an atom's whole removal from one flat face in r²SCAN+rVV10 put 28 of 38 like pairs (74%) in the measured order, where the mark was 75% and chance gives 50%. Those cases rest on seven slabs, and no other ligand or sort of surface was tested. With two or more ligands on the atom, one search alone can miss a far lower form. "], "members": [{"member": "CoF₂", "note": "[surface] + Hhfac → [vacancy] + CoF(hfac) + HF. In r²SCAN+rVV10 the vacancy can heal by 0.5 eV. HSE06-D3(BJ), RPBE and rev-vdW-DF2 are less sure here.", "r²SCAN+rVV10": 3.62, "HSE06-D3(BJ)": 3.43, "rev-vdW-DF2": 2.47, "RPBE": 1.33}, {"member": "MgF₂", "note": "[surface] + Hhfac → [vacancy] + MgF(hfac) + HF. In r²SCAN+rVV10 the vacancy can heal by 1.0 eV.", "r²SCAN+rVV10": 5.29, "HSE06-D3(BJ)": 5.02, "rev-vdW-DF2": 4.64, "RPBE": 3.64, "ωB97M-V": 5.05}, {"member": "NiF₂", "note": "[surface] + Hhfac → [vacancy] + NiF(hfac) + HF. In r²SCAN+rVV10 the vacancy can heal by 0.9 eV. HSE06-D3(BJ) is less sure here.", "r²SCAN+rVV10": 4.7, "HSE06-D3(BJ)": 4.27, "rev-vdW-DF2": 3.35, "RPBE": 2.14, "ωB97M-V": 4.71}, {"member": "ZnF₂", "note": "[surface] + Hhfac → [vacancy] + ZnF(hfac) + HF. In r²SCAN+rVV10 the vacancy can heal by 0.7 eV.", "r²SCAN+rVV10": 3.51, "HSE06-D3(BJ)": 3.06, "rev-vdW-DF2": 2.74, "RPBE": 1.59, "ωB97M-V": 3.32}], "agreement": {"margin": 0.03, "all methods but RPBE": {"on_each_member's_sign": {"agree": 4, "disagree": 0}, "on_each_pair's_order": {"agree": 5, "disagree": 1}}, "all methods": {"on_each_member's_sign": {"agree": 4, "disagree": 0}, "on_each_pair's_order": {"agree": 5, "disagree": 1}}, "HSE06-D3(BJ) against r²SCAN+rVV10": {"on_each_member's_sign": {"agree": 4, "disagree": 0}, "on_each_pair's_order": {"agree": 6, "disagree": 0}, "mean_difference": -0.335, "mean_absolute_difference_as_percent_of_the_mean_size": 7.8, "mean_absolute_difference_in_changes_between_members_as_percent_of_their_mean_size": 14.6}, "rev-vdW-DF2 against r²SCAN+rVV10": {"on_each_member's_sign": {"agree": 4, "disagree": 0}, "on_each_pair's_order": {"agree": 5, "disagree": 1}, "mean_difference": -0.98, "mean_absolute_difference_as_percent_of_the_mean_size": 22.9, "mean_absolute_difference_in_changes_between_members_as_percent_of_their_mean_size": 38.6}, "ωB97M-V against r²SCAN+rVV10": {"on_each_member's_sign": {"agree": 3, "disagree": 0}, "on_each_pair's_order": {"agree": 3, "disagree": 0}, "mean_difference": -0.14, "mean_absolute_difference_as_percent_of_the_mean_size": 3.3, "mean_absolute_difference_in_changes_between_members_as_percent_of_their_mean_size": 14.0}, "RPBE against r²SCAN+rVV10": {"on_each_member's_sign": {"agree": 4, "disagree": 0}, "on_each_pair's_order": {"agree": 5, "disagree": 1}, "mean_difference": -2.1, "mean_absolute_difference_as_percent_of_the_mean_size": 49.2, "mean_absolute_difference_in_changes_between_members_as_percent_of_their_mean_size": 48.3}}}, {"quantity": "the energy of the whole removal from the bulk crystal, in eV", "methods_and_checks": ["A model of a step in thermal atomic layer etching. Materials and reagents are varied systematically, so this pair needn't be a known or workable etch. Each value is the energy of its equation's right side less the left, so a large positive one is a very unfavourable step. What isn't in square brackets is a gas. Each gas is the one written molecule, though some would condense or form dimers, as those of Al and Ga do strongly. Plane-wave PAW DFT, with no zero-point terms. Learned potentials proposed the structures, r²SCAN+rVV10 converged them, and any other method is a single point on those. RPBE has no dispersion term, so can put a state that dispersion binds, as it does a large adsorbed molecule, far too high. This sort missed our check against the temperatures at which chlorosilanes and TiCl₄ begin to etch fluoride powders, which tests only an order. Over 17 cases, the energy of an atom's whole removal from one flat face in r²SCAN+rVV10 put 28 of 38 like pairs (74%) in the measured order, where the mark was 75% and chance gives 50%. Those cases rest on seven slabs, and no other ligand or sort of surface was tested. With two or more ligands on the atom, one search alone can miss a far lower form. "], "members": [{"member": "CoF₂", "note": "[Co's share of the crystal] + Hhfac → CoF(hfac) + HF.", "r²SCAN+rVV10": 2.38, "HSE06-D3(BJ)": 2.29, "rev-vdW-DF2": 1.6, "RPBE": 0.89}, {"member": "MgF₂", "note": "[Mg's share of the crystal] + Hhfac → MgF(hfac) + HF.", "r²SCAN+rVV10": 3.46, "HSE06-D3(BJ)": 3.31, "rev-vdW-DF2": 3.03, "RPBE": 2.31, "ωB97M-V": 3.27}, {"member": "NiF₂", "note": "[Ni's share of the crystal] + Hhfac → NiF(hfac) + HF.", "r²SCAN+rVV10": 2.73, "HSE06-D3(BJ)": 2.45, "rev-vdW-DF2": 1.83, "RPBE": 1.05, "ωB97M-V": 2.72}, {"member": "ZnF₂", "note": "[Zn's share of the crystal] + Hhfac → ZnF(hfac) + HF.", "r²SCAN+rVV10": 2.33, "HSE06-D3(BJ)": 2.05, "rev-vdW-DF2": 1.81, "RPBE": 1.03, "ωB97M-V": 2.19}], "agreement": {"margin": 0.03, "all methods but RPBE": {"on_each_member's_sign": {"agree": 4, "disagree": 0}, "on_each_pair's_order": {"agree": 4, "disagree": 1, "too_close_to_tell": 1}}, "all methods": {"on_each_member's_sign": {"agree": 4, "disagree": 0}, "on_each_pair's_order": {"agree": 4, "disagree": 1, "too_close_to_tell": 1}}, "HSE06-D3(BJ) against r²SCAN+rVV10": {"on_each_member's_sign": {"agree": 4, "disagree": 0}, "on_each_pair's_order": {"agree": 6, "disagree": 0}, "mean_difference": -0.2, "mean_absolute_difference_as_percent_of_the_mean_size": 7.3, "mean_absolute_difference_in_changes_between_members_as_percent_of_their_mean_size": 18.7}, "rev-vdW-DF2 against r²SCAN+rVV10": {"on_each_member's_sign": {"agree": 4, "disagree": 0}, "on_each_pair's_order": {"agree": 4, "disagree": 1, "too_close_to_tell": 1}, "mean_difference": -0.657, "mean_absolute_difference_as_percent_of_the_mean_size": 24.1, "mean_absolute_difference_in_changes_between_members_as_percent_of_their_mean_size": 44.7}, "ωB97M-V against r²SCAN+rVV10": {"on_each_member's_sign": {"agree": 3, "disagree": 0}, "on_each_pair's_order": {"agree": 3, "disagree": 0}, "mean_difference": -0.113, "mean_absolute_difference_as_percent_of_the_mean_size": 4.0, "mean_absolute_difference_in_changes_between_members_as_percent_of_their_mean_size": 15.9}, "RPBE against r²SCAN+rVV10": {"on_each_member's_sign": {"agree": 4, "disagree": 0}, "on_each_pair's_order": {"agree": 4, "disagree": 1, "too_close_to_tell": 1}, "mean_difference": -1.4, "mean_absolute_difference_as_percent_of_the_mean_size": 51.6, "mean_absolute_difference_in_changes_between_members_as_percent_of_their_mean_size": 47.6}}}]}